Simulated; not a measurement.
{"formula": "CaTiVIr2", "space_group": "I-4m2", "property": "Mössbauer parameters", "of": {"nucleus": "193Ir"}, "method": {"name": "r²SCAN", "program": "dft", "known_error": "These runs use's own PAW data, which differ from the ground state's."}, "notes": ["Spin–orbit coupling is left out, which can move the gradients at and beside Ir. In our tests it moved some heavy elements' by next to nothing, and Bi's in Bi₂Se₃ by over half."], "values": {"sites": {"Ir": {"isomer_shift_mm_per_s": 3.01, "quadrupole_splitting_mm_per_s": -4.36, "Vzz_1e21_V_per_m2": -28.0, "asymmetry": 0.24, "Vzz_axis": "along c (towards a neighbouring Ir)"}}}, "structure": {"cell": {"a": 4.23, "c": 10.442}, "sites": [["Ca", "2a", 0, 0, 0], ["Ti", "2c", 0, 0.5, 0.25], ["V", "2d", 0, 0.5, 0.75], ["Ir", "4e", 0, 0, 0.3761]], "relaxed_in": "r²SCAN", "starting_structure": "a calculated one from the Alexandria database"}, "ground_state": {"method": "r²SCAN", "program": "dft", "energy_above_hull_meV_per_atom": 39, "magnetic_order": "none"}, "notes_on_the_results": {"notes": ["The parameters are for atoms at rest. Velocities are for the γ ray of 73 keV. The splitting has the sign of eQVzz, for the ground level's tabulated quadrupole moment Q of +751 mb (Stone, IAEA, INDC(NDS)-0833, 2021).", "By Löwdin's projections in the DFT code, Ir's d orbitals hold 8.01 electrons, and dxy + dx²−y² − (dxz + dyz)/2 − dz² is +0.03, with z along the axis of Vzz. These counts move charge from anions to cations, so they compare only between sites with like neighbours, and to about 0.03 electron. A positive imbalance makes Vzz more positive, but uneven p orbitals, which aren't counted, often outweigh it.", "The isomer shift is against Ir metal, from the density at the nucleus by a straight line that is fitted to the measured shifts of 7 sites. So few sites make the known error itself unsure, and five of them are complex ions, which we calculated in salts of our own choice."]}, "run_times": {"this_property": ["r²SCAN single point with electric field gradients (5 atoms, 4,608 k-points): 2.1 min on 4 vCPUs (Intel Xeon).", "r²SCAN single point with electric field gradients on a coarser k-mesh as a check (5 atoms, 1,944 k-points): 25 s on 4 vCPUs (Intel Xeon).", "r²SCAN single point (5 atoms, 972 k-points): 18 s on 4 vCPUs (AMD EPYC).", "Together these used 11 vCPU-minutes."]}}